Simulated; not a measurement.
{"formula": "Zn2GeO4", "space_group": "R-3", "property": "Bader charges", "method": {"name": "r²SCAN, with Bader's analysis of the density", "program": "our DFT code", "known_error": "In our tests on over 100 crystals, our DFT code's and VASP's mean charges of an element differed by 0.01 e in the median, and by about 0.3 e at most, in perchlorates, where our DFT code's match a calculation with all the electrons."}, "notes": ["A Bader charge is not an oxidation state: in a salt it's usually smaller, and in an alloy it also counts how the atoms share the space.", "Our own script averages the atoms' charges, and gives any maximum of the density on a bond between two like atoms of a non-metal or metalloid to those atoms.", "The remaining notes are on the crystal's structure and ground state.", "A real form can lie above another if it is made at high pressure or temperature. DFT can also misrank two forms, as r²SCAN puts rutile above anatase, and hcp Co above bcc.", "The gap in r²SCAN is typically 20 to 30% too narrow, by our tests."], "caution": "The crystal's structure or ground state is in some doubt; see the notes after the results.", "values": {"mean_charges_e": {"Zn": 1.36, "Ge": 2.48, "O": -1.3}, "mean_basin_volumes_Å3": {"Zn": 10.8, "Ge": 7.9, "O": 15.2}}, "structure": {"cell": {"a": 14.25, "c": 9.515}, "sites": [["Zn", "18f", 0.0215, 0.2118, 0.0843], ["Zn", "18f", 0.0244, 0.2153, 0.4172], ["Ge", "18f", 0.0197, 0.2143, 0.7499], ["O", "18f", 0.0026, 0.3279, 0.7484], ["O", "18f", 0.0844, 0.2089, 0.9037], ["O", "18f", 0.0878, 0.2107, 0.5976], ["O", "18f", 0.1015, 0.214, 0.2501]], "relaxed_in": "r²SCAN", "starting_structure": "a measured one from the Crystallography Open Database"}, "ground_state": {"method": "r²SCAN", "program": "our DFT code", "energy_above_hull_meV_per_atom": 8, "magnetic_order": "none"}, "notes_on_the_results": {"notes": ["The basins leave out 3% of the cell, where the density is under 0.001 electrons per bohr³.", "The remaining notes are on the crystal's structure and ground state.", "The crystal lies 8 meV per atom above another structure of this formula, one from Alexandria in space group P4_122."]}, "run_times": {"this_property": ["Our DFT code, r²SCAN single point with Bader charges (42 atoms, 80 k-points): 20 s on 16 vCPUs (AMD EPYC)."]}}